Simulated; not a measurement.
{"fragment": "Ta(CH3)2Cl2", "formula": "TaC2H6Cl2", "face": "TaSi₂(10-12)", "about": "Part of a network of reactions for the thermal atomic layer deposition of TaSi2 on itself. The slab was cut from the crystal at rev-vdW-DF2's lattice (a = 4.800, c = 6.586 Å), and is 7.6 Å thick, with its lowest 52% of atoms held and Si outermost. In rev-vdW-DF2 it had the lowest surface energy of 24 endings of 6 low-index faces that aren't polar, each in its smallest cell, at chemical potentials midway between those of the film's equilibria with its two neighbouring solids. In rev-vdW-DF2's tests of this slab with Cl, CO and an adatom, a finer k-mesh than the energies' moved an energy of adsorption by up to 0.009 eV (0.6%), a wider cell (where the site was the same) by 0.01 eV (0.7%), and more held layers by 0.06 eV (3.8%), where the percentages are of those energies' mean size.", "method": "Plane-wave PAW DFT. rev-vdW-DF2 made the structures and vibrations, from starts that learned potentials proposed, and r²SCAN+rVV10, optB88-vdW and RPBE are single points on those structures. optB88-vdW is close kin to rev-vdW-DF2, so their agreement shows little, and RPBE has no dispersion, so it binds large fragments too weakly. A star marks what is adsorbed. Each fragment is alone in its cell on a clean face, where a film that grows is crowded and rough. Energies are electronic, with no zero-point energy unless they say so. The slab is Ta27Si60, with its lowest 45 atoms held, in a cell of 1.53 nm² by 25 Å, with a dipole correction. Its k-mesh is 2×2 shifted for structures and 3×3 shifted for energies, which are extrapolated from a Gaussian smearing of 0.2 eV. Each energy had a search for lower electronic states. rev-vdW-DF2's also tested for a magnet, and the other methods have spin only where it found one. Free molecules and solids were relaxed in rev-vdW-DF2 too, in cells and meshes of their own, and each method has one cutoff for them and the slab. Atoms count as bonded within 1.22 times the sum of their covalent radii plus 0.1 Å, and hollows of different stacking aren't told apart. Wavenumbers are with the slab held still, so by the reduced mass the stretch of a bond to one of its atoms is too low, by up to about half where that atom is much the lighter.", "search": "The learned potential PET-MAD relaxed 112 starts, which were made by docking it at random sites. It then tried 96 changes to the lowest. Another learned potential relaxed 144 more starts. DFT relaxed 5 of the proposed structures.", "known_errors": ["Against 9 binding energies of H, O and small molecules on Ru, Rh and Ir, derived from measurements, the mean absolute error was 0.33 eV (29% of the mean size) in rev-vdW-DF2, 0.49 (43%) in r²SCAN+rVV10, 0.33 (29%) in optB88-vdW and 0.29 (25%) in RPBE. In rev-vdW-DF2, all of them were too strong. RPBE's error is mostly that of NH₃ and two alkanes, which it binds too weakly or not at all. In rev-vdW-DF2, 7 differences between them of over 0.2 eV (0.61 on average) were 25% off, and 100% had the right sign. So rev-vdW-DF2 missed our pass mark (0.2 eV and 25%, with differences under 50% off and 85% right in sign). Trends between faces are barely tested. No measured case had a halogen, a precursor or a large ligand, or was on Mo or a compound.", "In all 26 whole reactions that were checked against tabulated enthalpies (of metal halides, carbonyls and RuO₄), all four methods put the way from the gaseous precursor to the film too far uphill, by a mean 1.6 to 1.9 eV a molecule (47% to 57% of the mean size). Their spread doesn't show this error, and how it's shared among the steps is unknown.", "A random 75 early fragments were searched again, about three times as hard and from another seed. In rev-vdW-DF2 that found a state over 0.1 eV lower (3% of a mean formation energy) in 6 of them, by at most 0.8 eV. The larger ones among them had had about 50 to 65 starts on PET-MAD, where later ones have 112."], "first_starts_that_became_something_else_on_PET-MAD": {"Ta(CH3)2Cl* + Cl*": 12, "Ta(CH3)Cl2* + CH3*": 11, "Ta(CH3)Cl* + CH3* + Cl*": 1}, "formation_energy_eV": {"reaction": "Ta(solid) + 2 CH4(g) + 2 HCl(g) → Ta(CH3)2Cl2* + 2 H2(g)", "rev-vdW-DF2": -1.26, "r²SCAN+rVV10": -1.54, "optB88-vdW": -1.37, "RPBE": 0.28, "range": "1.82 eV, 164% of their mean size (0.28 eV without RPBE)", "signs": "differ, but only by RPBE's"}, "in_rev-vdW-DF2": {"bonded": "Ta to 4 Si and 2 Ta; C to 1 Ta; Cl to 1 Ta; Cl to 1 Si", "bonds_to_the_slab_Å": {"Ta1–Si(s)": [2.57, 2.58, 2.6, 2.95], "Ta1–Ta(s)": [2.93, 3.43], "C6–Ta(s)": [2.35], "Cl10–Ta(s)": [2.57], "Cl11–Si(s)": [2.29]}, "own_bonds_Å": {"Ta1–C2": 2.24, "Ta1–C6": 2.47, "Ta1–H8": 2.14, "Ta1–Cl10": 2.51, "Ta1–Cl11": 2.76}, "bader_charge_e": -0.68, "bader_charges_e": {"Ta1": 1.48, "C2": -0.42, "C6": -0.52, "Cl10": -0.6, "Cl11": -0.65}, "work_function_eV": {"clean": 4.94, "with_it": 4.95}, "d_band_centre_of_the_bonded_atoms_when_clean_eV": 0.62, "largest_move_of_a_slab_atom_Å": 0.94, "poses_and_their_eV_above_it_on_the_structures_mesh": [["Ta to 4 Si and 2 Ta; C to 1 Ta; Cl to 1 Ta; Cl to 1 Si", 0.0], ["Ta to 3 Si and 3 Ta; C to 1 Ta; H to 1 Ta; Cl to 1 Ta (×2)", 0.13], ["Ta to 3 Si and 1 Ta; C to 1 Si; Cl to 1 Ta", 0.21], ["Ta to 3 Si and 2 Ta; C to 1 Si; Cl to 1 Ta (×2)", 0.26]], "structure_Å": "Ta1 0.00 0.00 1.04; C2 0.92 -0.73 2.95; H3 1.09 -1.81 2.83; H4 1.88 -0.28 3.25; H5 0.21 -0.61 3.79; C6 0.82 2.25 1.65; H7 0.11 2.99 2.03; H8 0.81 1.43 2.42; H9 1.86 2.61 1.76; Cl10 -1.62 -1.85 1.56; Cl11 -2.01 1.29 2.42; Si(s) -0.26 -0.26 -1.53; Ta(s) -2.68 -1.23 -0.70; Ta(s) 0.51 2.31 -0.68; Si(s) 1.56 -1.91 -0.58; Si(s) 2.29 0.38 -0.07; Si(s) -2.04 1.28 0.14"}, "doubts": ["Some of these results are doubtful; see the notes after them."], "notes_on_the_results": {"doubts": ["It moves an atom of the slab by 0.94 Å, so it doesn't simply lie on the face as that was cut.", "In DFT 1 of its 5 starts didn't stay whole, and the lowest of those became Ta(CH3)Cl2* + CH3*, so this minimum may be a high and short-lived one, whose energy is no guide to how strongly the face binds it."]}, "run_times": ["a search for a fragment's poses with the learned potential PET-MAD (98 atoms): 741 s on 16 vCPUs (AMD EPYC).", "relaxations with a learned potential, and not DFT (98 atoms): 32 s on one shared H100.", "rev-vdW-DF2 relaxation of a slab, 6 runs (87 to 98 atoms): 36 to 555 s each on 16 vCPUs (AMD EPYC, Intel Xeon).", "rev-vdW-DF2 single point on a slab, with a search for lower electronic states, 3 runs (87 to 98 atoms): 24 to 328 s each on 16 vCPUs (AMD EPYC).", "r²SCAN+rVV10 single point on a slab, with a search for lower electronic states, 2 runs (87 to 98 atoms): 135 to 202 s each on 16 vCPUs (AMD EPYC).", "optB88-vdW single point on a slab, with a search for lower electronic states, 2 runs (87 to 98 atoms): 43 to 291 s each on 16 vCPUs (AMD EPYC, Intel Xeon).", "RPBE single point on a slab, with a search for lower electronic states, 2 runs (87 to 98 atoms): 48 to 57 s each on 16 vCPUs (AMD EPYC).", "rev-vdW-DF2 force constants of an adsorbate by finite differences in the DFT code, 2 runs (98 atoms): 485 to 1,778 s each on 16 vCPUs (AMD EPYC, Intel Xeon)."]}